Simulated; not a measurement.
{"formula": "Ni7P4", "space_group": "P-6m2", "property": "plasma frequency and Fermi velocity", "method": {"name": "r²SCAN", "program": "The DFT code and BoltzTraP2 26.3.1", "known_error": "In our tests on 28 metals, its plasma frequencies missed the measured ones by 13% in the median and were mostly too high, most of all in the magnets Fe and FeSn, at 1.7 and 2.6 times the measured."}, "notes": ["BoltzTraP2 interpolated the bands from 2586 irreducible k-points. The sums over the Fermi surface are at 300 K, without spin–orbit coupling, averaged over magnetic domains. The plasma frequency is Drude's, unscreened. All electrons are taken to have one mean free path λ, which isn't calculated. Correlations that make electrons heavier are left out.", "These are the figures of the magnetic order that is given, and can change much with that order."], "caution": "The crystal's structure or ground state is in some doubt; see the notes after the results.", "values": {"plasma_frequency_eV": 3.24, "rms_fermi_velocity_1e5_m_per_s": 2.57, "resistivity_times_mean_free_path_1e-16_ohm_m2": 15.2, "lowest_plasma_frequency_eV": 3.07, "highest_plasma_frequency_eV": 3.56, "resistivity_times_mean_free_path_along_best_axis_1e-16_ohm_m2": 12.3, "resistivity_times_mean_free_path_along_worst_axis_1e-16_ohm_m2": 17.3}, "structure": {"cell": {"a": 6.678, "c": 3.231}, "sites": [["Ni", "1a", 0, 0, 0], ["Ni", "3j", 0.5363, 0.4637, 0], ["Ni", "3k", 0.1961, 0.8039, 0.5], ["P", "1c", "1/3", "2/3", 0], ["P", "3k", 0.8267, 0.1733, 0.5]], "relaxed_in": "r²SCAN", "starting_structure": "a calculated one from the Alexandria database"}, "ground_state": {"method": "r²SCAN", "program": "dft", "energy_above_hull_meV_per_atom": 95, "magnetic_order": "antiferromagnetic"}, "notes_on_the_results": {"notes": ["The plasma frequency is 3.07 eV in the ab plane and 3.56 along c, with a root mean square of 3.24. On their own k-mesh, these sums have 0.69 states per eV and atom at the Fermi level.", "The resistivity times λ is 17.3 × 10⁻¹⁶ Ω m² in the ab plane and 12.3 along c, with a harmonic mean of 15.2.", "The remaining notes are on the crystal's structure and ground state.", "Only some starts reach its moments, and DFT often gives such a metal moments that the real one lacks, so this one's may not be real."]}, "run_times": {"this_property": ["r²SCAN single point with band energies, 25 runs (22 atoms, 480 k-points, spin-polarised): from 78 s (bands at 66 k-points) to 2.9 min (bands at 248 k-points) on 16 vCPUs (AMD EPYC), summing to 51 min.", "BoltzTraP2, band interpolation and Boltzmann transport, 5 runs (22 atoms, 20 bands): from 4 s (66 irreducible k-points) to 46 s (2,586 irreducible k-points) on 4 vCPUs (AMD EPYC), summing to 74 s.", "Together these used 14 vCPU-hours."]}}